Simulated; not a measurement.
{"step": "CH3CH(CH3)OH* → CH3CH(CH2)OH* + H*", "covered_by": "CH2CHCH2*, 3 in the cell, or 3.0 a nm²", "face": "Rh(111)", "about": "Part of a network of reactions for the thermal atomic layer deposition of Rh on itself. The slab was cut from the crystal at rev-vdW-DF2's lattice (a = 3.811 Å), and is 6.6 Å thick, with its lowest 50% of atoms held. In rev-vdW-DF2's tests of this slab with Cl, CO and an adatom, a finer k-mesh than the energies' moved an energy of adsorption by up to 0.01 eV (0.6%), a wider cell (where the site was the same) by 0.04 eV (2.1%), and more held layers by 0.06 eV (3.0%), where the percentages are of those energies' mean size. The clean slab has no moment in rev-vdW-DF2, but r²SCAN+rVV10 has a magnetic state that is 3 meV an atom lower, which isn't used.", "method": "Plane-wave PAW DFT in our DFT code. rev-vdW-DF2 made the structures and vibrations, from starts that learned potentials proposed, and r²SCAN+rVV10, optB88-vdW and RPBE are single points on those structures. optB88-vdW is close kin to rev-vdW-DF2, so their agreement shows little. RPBE has no dispersion, so it binds large fragments too weakly, to the slab and to each other. A star marks what is adsorbed. Energies are electronic, with no zero-point energy unless they say so. PET-MAD ran with D3 dispersion. The slab is Rh64, with its lowest 32 atoms held, in a cell of 1.01 nm² by 25 Å, with a dipole correction. Its k-mesh is 2×2 shifted for structures and 3×3 shifted for energies, which are extrapolated from a Gaussian smearing of 0.2 eV. Each energy had a search for lower electronic states. rev-vdW-DF2's also tested for a magnet, and the other methods have spin only where it found one. In a bond or a structure the slab's atoms are marked (s) and the layer's (l), and z is from the slab's highest atom under the layer alone. Atoms count as bonded within 1.22 times the sum of their covalent radii plus 0.1 Å, and hollows of different stacking aren't told apart. Wavenumbers are with the slab held still, so by the reduced mass the stretch of a bond to one of its atoms is too low, by up to about half where that atom is much the lighter. The layer is held still too, so the stretch of a heavy atom's bond to one of its light atoms can be several times too low. The layer's copies are spectators, and whatever the equation names is added to them. Every structure has that same count, which stay whole on the slab but are arranged anew, and its energy is taken against the layer alone, as its own search arranged it, which needn't be the lowest way. What is added can squeeze the spectators into the rest of a small cell, which can cost more than on a wide face at this coverage. Only a metal atom that is added, bare or in a complex, may bond to spectators, and not if one of its ligands is their like. Any other bond to one counts as another species, and so as another step. Whether such a layer would form, or last at a process's temperature, isn't tested here. Each reactant and product is at its lowest found, in a cell of its own with the whole layer.", "the_layer_alone_in_rev-vdW-DF2": {"copies_by_their_bonds": {"C to 1 Rh (×3)": 3}}, "search": "The learned potential PET-MAD began 18 scans and 40 guesses with the bonds half made, tried tops in 112 further arrangements of the spectators, and refined the lowest. DFT tried 3 of its lowest paths, and a lower one may exist. Moves between sites, of the spectators too, are taken to be faster than the step.", "known_errors": ["Against 15 barriers of small molecules on Ru, Rh, Ir and NiAl, derived from measurements (three are those of functionals that match molecular beams, one of them RPBE), the mean absolute error was 0.41 eV (46% of the mean size) in rev-vdW-DF2, 0.50 (55%) in r²SCAN+rVV10, 0.35 (39%) in optB88-vdW and 0.16 (18%) in RPBE. On average rev-vdW-DF2 put the 7 from the gas 0.56 eV (77%) too low, the 5 splittings on the surface 0.29 eV (31%) too low and the 3 recombinations 0.28 eV (22%) too high. In rev-vdW-DF2, 29 differences between them of over 0.2 eV (0.87 on average) were 58% off, and 86% had the right sign. So rev-vdW-DF2 missed our pass mark (0.2 eV and 25%, with differences under 50% off and 85% right in sign). RPBE met it. Trends between faces are barely tested. No measured case had a halogen, a precursor or a large ligand, or was on Mo or a silicide.", "That check is of clean faces. Among spectators only two values were checked, water's binding among O on Ru and CO's barrier to burning among O on Rh (with 0.44 of a layer, against the measured 0.5), and the mean absolute error was 0.18 eV (20% of the mean size) in rev-vdW-DF2, 0.33 (37%) in r²SCAN+rVV10, 0.18 (21%) in optB88-vdW and 0.27 (30%) in RPBE. These are too few for a pass.", "A lower arrangement may exist. A fragment that is no step's reactant has seldom had such a start.", "Of 161 random states and tops on covered faces, a search twice as long from another seed found one lower by over 0.1 eV for 29 (18%), by 1.12 eV at most, and only a higher one for 25. It found one for 1 of the 2 that had none.", "In 14 random cases with no spin in the narrower cells, VASP's r²SCAN+rVV10 gave the saddles' heights over their two ends within 0.008 eV of this program's on average (1.0% of their mean size), and 0.04 eV at worst."], "outcome": "The top is a saddle that was converged on DFT's forces, with a negative curvature along its mode. DFT relaxations from its two sides gave the structures before and after it. Those could stop at 0.05 eV/Å, so either may be a shelf and no true minimum.", "top_above_the_reactants_eV": {"covered": {"rev-vdW-DF2": 0.86, "r²SCAN+rVV10": 0.79, "optB88-vdW": 0.98, "RPBE": 1.3, "range": "0.51 eV, 52% of their mean size (0.19 eV without RPBE)"}, "clean": {"rev-vdW-DF2": 0.68, "r²SCAN+rVV10": 0.63, "optB88-vdW": 0.78, "RPBE": 0.92}}, "top_above_the_free_molecule_eV": {"covered": {"rev-vdW-DF2": 0.19, "r²SCAN+rVV10": -0.02, "optB88-vdW": 0.19, "RPBE": 1.7, "range": "1.72 eV, 328% of their mean size (0.21 eV without RPBE)", "signs": "too near zero to tell"}, "clean": {"rev-vdW-DF2": -0.15, "r²SCAN+rVV10": -0.4, "optB88-vdW": -0.11, "RPBE": 0.98}}, "rise_of_the_top_from_the_clean_face_eV": {"rev-vdW-DF2": 0.34, "r²SCAN+rVV10": 0.39, "optB88-vdW": 0.3, "RPBE": 0.72, "range": "0.42 eV, 96% of their mean size (0.09 eV without RPBE)", "signs": "agree"}, "rates": {"about": "By transition-state theory, at kT/h over the highest in free energy of the top and the two sides, with no tunnelling, diffusion or count of equivalent paths. Where two fragments meet, a constant is per site, and is to be multiplied by both coverages. The adsorbate's atoms vibrate harmonically on a rigid slab, with imaginary modes and those under 50 cm⁻¹ raised to that, which understates the entropy of what is loosely bound. They leave out the layer's own vibrations and the entropy of its arrangements. The products apart have no energy here, so no rise to them is counted.", "°C": [200, 300, 400], "forward": {"rev-vdW-DF2_zero_point_change_to_the_top_eV": -0.17, "rev-vdW-DF2_prefactor_over_the_top_at_300_°C_per_s": "1.1e+12", "log10_rate_constant_per_s": {"rev-vdW-DF2": [4.6, 5.9, 6.9], "r²SCAN+rVV10": [5.4, 6.6, 7.4], "optB88-vdW": [3.3, 4.9, 6.0], "RPBE": [-0.1, 2.0, 3.6], "range": [5.5, 4.6, 3.8], "range_without_RPBE": [2.1, 1.7, 1.4]}}, "from_the_gas": {"about": "Of an ideal gas that is trapped at every collision, and then either leaves or takes this step, on 15 sites a nm². It assumes a free way to where the path begins, which may be a ready hole in the layer, so the real chance may be orders of magnitude lower.", "collisions_per_site_and_s_at_10_Pa": [10000.0, 9500.0, 8700.0], "log10_chance_per_collision_if_the_way_in_is_free": {"rev-vdW-DF2": [-4.8, -4.6, -4.4], "r²SCAN+rVV10": [-2.6, -2.8, -2.8], "optB88-vdW": [-4.8, -4.6, -4.4], "RPBE": [-20.9, -17.9, -15.7], "range": [18.3, 15.1, 12.9], "range_without_RPBE": [2.2, 1.8, 1.6]}}}, "in_rev-vdW-DF2": {"apart": {"CH3CH(CH3)OH*": "no bond to the slab", "H*": "H to 3 Rh"}, "along_the_path": {"before": {"eV_against_the_top_on_the_structures_mesh": -0.86, "parting_C1–H3_Å": 1.1, "bonded": "no bond to the slab"}, "top": {"eV_against_the_top_on_the_structures_mesh": 0.0, "parting_C1–H3_Å": 1.53, "bonded": "C to 1 Rh; H to 1 Rh"}, "after": {"eV_against_the_top_on_the_structures_mesh": -0.52, "parting_C1–H3_Å": 2.44, "bonded": "C to 1 Rh; H to 3 Rh"}}, "at_the_top": {"bonds_to_the_slab_Å": {"C1–Rh(s)": [2.24], "H3–Rh(s)": [1.65]}, "own_bonds_Å": {"C1–C5": 1.52, "C5–C7": 1.52, "C5–O11": 1.43}, "bader_charge_e": -0.1, "bader_charges_e": {"C1": -0.13, "C5": 0.51, "C7": 0.03, "O11": -1.06}, "work_function_eV": {"the_layer_alone": 4.13, "with_it": 4.27}, "wavenumbers_cm-1": "951i 48 67 89 119 150 227 262 334 414 451 463 548 724 837 921 958 1020 1093 1112 1150 1233 1296 1333 1355 1379 1426 1441 1764 2649 2931 2941 2988 3011 3019 3240", "to_the_nearest_spectators_Å": ["H6–H(l) 2.08", "H12–H(l) 2.13", "H6–H(l) 2.24"], "structure_Å": "C1 0.00 0.00 2.19; H2 -0.23 -1.08 2.19; H3 -0.21 1.12 1.17; H4 -0.77 0.51 2.78; C5 1.37 0.28 2.79; H6 2.14 -0.15 2.09; C7 1.53 -0.38 4.15; H8 0.76 0.00 4.85; H9 2.52 -0.15 4.57; H10 1.42 -1.47 4.07; O11 1.60 1.67 2.96; H12 1.55 2.07 2.06; Rh(s) -0.11 0.01 -0.05; H(l) 4.12 0.34 2.50; H(l) 3.35 3.19 2.24; H(l) 3.58 -1.83 2.45"}}, "notes": ["CH3CH(CH3)OH* is bound differently on the clean face (O to 1 Rh), so the two faces' values are of unlike states.", "In RPBE the reactant lies above the free molecule at this structure, so barriers and rates from that state mean little there."], "doubts": ["The barrier to getting through the layer from the gas has no estimate here, and may be what limits this step."], "run_times": ["a search for a fragment's layers with the learned potential PET-MAD (136 atoms): 3,012 s on 16 vCPUs (AMD EPYC).", "anneals by molecular dynamics, and relaxations with a learned potential, and not DFT (88 atoms): 107 s on one shared H100.", "relaxations with a learned potential, and not DFT (88 atoms): 1 s on one shared H100.", "rev-vdW-DF2 relaxation of a slab in our DFT code, 5 runs (88 atoms): 83 to 114 s each on 16 vCPUs (AMD EPYC, Intel Xeon).", "rev-vdW-DF2 single point on a slab in our DFT code, with a search for lower electronic states, 3 runs (88 to 100 atoms): 38 to 322 s each on 16 vCPUs (AMD EPYC).", "a search for a fragment's poses with the learned potential PET-MAD (76 atoms): 473 s on 16 vCPUs (AMD EPYC).", "a search for a step's saddles with the learned potential PET-MAD, 2 runs (76 to 100 atoms): 630 to 1,494 s each on 16 vCPUs (AMD EPYC).", "a search for a fragment's poses among spectators with the learned potential PET-MAD (100 atoms): 340 s on 16 vCPUs (AMD EPYC).", "rev-vdW-DF2 search for a saddle and its ends in our DFT code, with the learned potential PET-MAD choosing the steps (100 atoms): 2,845 s on 16 vCPUs (Intel Xeon).", "r²SCAN+rVV10 single point on a slab in our DFT code, with a search for lower electronic states, 2 runs (88 to 100 atoms): 129 to 149 s each on 16 vCPUs (AMD EPYC).", "optB88-vdW single point on a slab in our DFT code, with a search for lower electronic states, 2 runs (88 to 100 atoms): 55 to 134 s each on 16 vCPUs (AMD EPYC, Intel Xeon).", "RPBE single point on a slab in our DFT code, with a search for lower electronic states, 2 runs (88 to 100 atoms): 44 to 46 s each on 16 vCPUs (AMD EPYC).", "rev-vdW-DF2 force constants of an adsorbate by finite differences in our DFT code, 2 runs (100 atoms): 797 to 809 s each on 16 vCPUs (AMD EPYC)."]}